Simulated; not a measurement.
{"formula": "La12Ga9Ge11", "space_group": "Amm2", "property": "electric field gradients and quadrupole couplings", "method": {"name": "r²SCAN", "program": "dft", "known_error": "In our tests on 74 crystals, 83 quadrupole couplings of various elements lay typically 10% from the measured ones, and within 25% four times in five, though small ones can be far off."}, "notes": ["The gradients are for atoms at rest. Vzz is the tensor's principal value of largest size. A coupling is the size of eQVzz/h, for the isotope's tabulated quadrupole moment Q (Stone, IAEA, INDC(NDS)-0833, 2021). A site's number counts its element's sites in the structure's order."], "caution": "Some of these results are doubtful; see the notes after them.", "structure": {"cell": {"a": 19.539, "b": 9.901, "c": 8}, "sites": [["La", "2a", 0, 0, 0], ["La", "2b", 0.5, 0, 0.0061], ["La", "4c", 0.2492, 0, 0.6951], ["La", "8f", 0.1253, 0.2039, 0.3484], ["La", "8f", 0.3749, 0.2026, 0.3505], ["Ga", "2a", 0, 0, 0.397], ["Ga", "4c", 0.0919, 0, 0.6508], ["Ga", "4c", 0.1555, 0, 0.0425], ["Ga", "4c", 0.3445, 0, 0.0412], ["Ga", "4c", 0.405, 0, 0.6598], ["Ge", "2b", 0.5, 0, 0.4039], ["Ge", "4c", 0.2499, 0, 0.2974], ["Ge", "4d", 0, 0.1945, 0.6325], ["Ge", "4e", 0.5, 0.1918, 0.637], ["Ge", "8f", 0.2499, 0.1923, 0.0638]], "relaxed_in": "r²SCAN", "starting_structure": "a guess, made by putting other elements into another crystal's structure, and relaxing or resizing it with learned potentials"}, "values": {"sites": {"La1": {"Vzz_1e21_V_per_m2": 2.87, "asymmetry": 0.58, "isotope": "139La", "quadrupole_coupling_size_MHz": 14.3, "highest_NQR_line_MHz": 2.95}, "La2": {"Vzz_1e21_V_per_m2": -2.86, "asymmetry": 0.61, "isotope": "139La", "quadrupole_coupling_size_MHz": 14.2, "highest_NQR_line_MHz": 2.93}, "La3": {"Vzz_1e21_V_per_m2": -2.33, "asymmetry": 0.82, "isotope": "139La", "quadrupole_coupling_size_MHz": 11.6, "highest_NQR_line_MHz": 2.3}, "La4": {"Vzz_1e21_V_per_m2": 2.44, "asymmetry": 0.17, "isotope": "139La", "quadrupole_coupling_size_MHz": 12.2, "highest_NQR_line_MHz": 2.6}, "La5": {"Vzz_1e21_V_per_m2": 2.39, "asymmetry": 0.3, "isotope": "139La", "quadrupole_coupling_size_MHz": 11.9, "highest_NQR_line_MHz": 2.52}, "Ga1": {"Vzz_1e21_V_per_m2": -3.48, "asymmetry": 0.91, "Vzz_axis": "along a", "isotope": "69Ga", "quadrupole_coupling_size_MHz": 14.4, "highest_NQR_line_MHz": 8.13}, "Ga2": {"Vzz_1e21_V_per_m2": -1.47, "asymmetry": 0.92, "Vzz_axis": "at 57° to its shortest bond (to Ge)", "isotope": "69Ga", "quadrupole_coupling_size_MHz": 6.07, "highest_NQR_line_MHz": 3.44}, "Ga3": {"Vzz_1e21_V_per_m2": 4.01, "asymmetry": 0.62, "Vzz_axis": "towards a neighbouring Ge", "isotope": "69Ga", "quadrupole_coupling_size_MHz": 16.6, "highest_NQR_line_MHz": 8.82}, "Ga4": {"Vzz_1e21_V_per_m2": 4.19, "asymmetry": 0.65, "Vzz_axis": "towards a neighbouring Ge", "isotope": "69Ga", "quadrupole_coupling_size_MHz": 17.3, "highest_NQR_line_MHz": 9.26}, "Ga5": {"Vzz_1e21_V_per_m2": 4.23, "asymmetry": 0.66, "Vzz_axis": "towards a neighbouring Ge", "isotope": "69Ga", "quadrupole_coupling_size_MHz": 17.5, "highest_NQR_line_MHz": 9.35}, "Ge1": {"Vzz_1e21_V_per_m2": -7.51, "asymmetry": 0.08, "isotope": "73Ge", "quadrupole_coupling_size_MHz": 35.6, "highest_NQR_line_MHz": 5.93}, "Ge2": {"Vzz_1e21_V_per_m2": -7.54, "asymmetry": 0.07, "isotope": "73Ge", "quadrupole_coupling_size_MHz": 35.7, "highest_NQR_line_MHz": 5.96}, "Ge3": {"Vzz_1e21_V_per_m2": 2.28, "asymmetry": 0.66, "isotope": "73Ge", "quadrupole_coupling_size_MHz": 10.8, "highest_NQR_line_MHz": 1.73}, "Ge4": {"Vzz_1e21_V_per_m2": 6.01, "asymmetry": 0.27, "isotope": "73Ge", "quadrupole_coupling_size_MHz": 28.5, "highest_NQR_line_MHz": 4.72}, "Ge5": {"Vzz_1e21_V_per_m2": 6.24, "asymmetry": 0.22, "isotope": "73Ge", "quadrupole_coupling_size_MHz": 29.6, "highest_NQR_line_MHz": 4.91}}}, "ground_state": {"method": "r²SCAN", "program": "dft", "energy_above_hull_meV_per_atom": 16, "magnetic_order": "none"}, "notes_on_the_results": {"notes": ["By Löwdin's projections, Ga3's p orbital along the axis of Vzz holds 0.64 electrons, and the two across it 0.73 each on average; Ga4's p orbital along the axis of Vzz holds 0.64 electrons, and the two across it 0.73 each on average; Ga5's p orbital along the axis of Vzz holds 0.64 electrons, and the two across it 0.73 each on average. These counts move charge from anions to cations, so they compare only between sites with like neighbours, and to about 0.03 electron. In our tests an imbalance of under 0.2 electron followed the gradient poorly.", "At La1, La2, La3, La4, La5, Ge1, Ge2, Ge3, Ge4 and Ge5, a coarser mesh of k-points may change the gradient by up to a quarter, or by 0.04 × 10²¹ V/m² where it is small.", "Where the asymmetry is near 1, Vzz's sign and axis say little."]}, "run_times": {"this_property": ["r²SCAN single point with electric field gradients, 2 runs (32 atoms): 1.7 min (128 k-points) and 1.9 min (100 k-points) on 16 vCPUs (Intel Xeon).", "r²SCAN single point (32 atoms, 120 k-points): 88 s on 16 vCPUs (AMD EPYC).", "Together these used 81 vCPU-minutes."]}}